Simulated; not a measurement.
{"formula": "Sc2RuCu2", "space_group": "I4/mmm", "property": "optical response and colour of a metal", "method": {"name": "r²SCAN", "program": "dft", "known_error": "In our tests on 21 metals, its reflectance near 633 nm missed the measured one by 4 percentage points in the median, but by 19 to 28 in copper, TiN and AuAl₂, and in an earlier test by 38 in VN."}, "notes": ["The spectrum is that of independent particles, without local fields or spin–orbit coupling. The free electrons' damping isn't calculated, but taken as 0.1 eV. The transitions between bands are smeared by 0.1 eV, and their lifetimes, which would smooth peaks and dips, are left out.", "A reflectance is a flat surface's at normal incidence, and the colour is that of its mirror reflection in daylight. They and ε are means over polarisations. The film is free-standing and has that mean ε, and the sunlight is AM1.5G. The sphere is far smaller than the wavelength, and a value for a range is a mean over photon energy. The dip is the lowest clear local minimum from 390 to 750 nm, and its place is only rough.", "r²SCAN puts the filled d bands of Cu too high, so any transitions from them begin too low, in a true metal by some tenths of an eV.", "The lowest plasmon is taken as the first energy at which ε₁ rises through zero with an ε₂ under 2, or under 5 if that zero is sharp. The strongest peak of energy loss can lie far higher. Over 8 eV ε₁ often grazes zero, so the plasmon can be many eV wide, and another zero could have counted. Its energy hasn't been tested against measurement."], "structure": {"cell": {"a": 3.228, "c": 14.888}, "sites": [["Sc", "4e", 0, 0, 0.3968], ["Ru", "2a", 0, 0, 0], ["Cu", "4e", 0, 0, 0.2111]], "relaxed_in": "r²SCAN", "starting_structure": "a guess, made by putting other elements into another crystal's structure, and relaxing or resizing it with learned potentials"}, "values": {"unscreened_plasma_energy_of_free_electrons_eV": 4.26, "polarisation_of_plasmon_and_onset": "none, as they are those of the mean ε", "lowest_plasmon_eV": 12.49, "interband_onset_eV": null, "reflectance_percent": {"450 nm": 42, "550 nm": 50, "633 nm": 49, "650 nm": 49}, "permittivity_at_633_nm": {"ε1": 3.5, "ε2": 18}, "dip_in_reflectance": {"wavelength_nm": 440, "reflectance_percent": 40}, "interband_ε2": {"0.5 eV": 43, "0.75 eV": 42, "1 eV": 35, "1.25 eV": 15, "1.5 eV": 17, "2 eV": 18, "3 eV": 14, "5 eV": 10}, "colour_CIELAB": {"L*": 76, "a*": -3, "b*": 7, "C*": 8}, "sunlight_absorbed_by_an_opaque_piece_percent": 46, "daylight_through_a_10_nm_film_percent": 25, "width_of_hyperbolic_range_eV": 0.0, "absorption_of_a_small_sphere_in_water_um2_per_um3": {"400 to 700 nm": 15, "700 to 1350 nm": 6.5}, "mean_interband_ε2_from_800_to_2500_nm": 30}, "ground_state": {"method": "r²SCAN", "program": "dft", "energy_above_hull_meV_per_atom": 0, "magnetic_order": "none"}, "notes_on_the_results": {"notes": ["The mean ε₁ first rises through zero at 1.36 eV, but with an ε₂ of 15 that is too damped to count as a plasmon. The lowest zero that is sharp, or has little loss, is the plasmon at 12.49 eV.", "Up to 8 eV, the mean ε₂ of the transitions between bands has local peaks of 19 at 1.8 eV and 18 at 4.0 eV. It is already over 1 at 0.3 eV, the lowest energy that is looked at, so no onset is given. A clear window, in which it stays under 1 just above the plasmon, is looked for only where the plasmon lies under 5 eV.", "At 633 nm, depending on the polarisation, it reflects 51% across c and 45% along c, a contrast of 6 points.", "Between 0.5 and 5 eV, a small sphere of it in water absorbs with its most prominent peak at 2.72 eV, where its cross-section for each volume is 20 μm² per μm³ and ε is 1.7 + 9.9i for the polarisation that absorbs most. By 5 eV that cross-section has risen further, to 52. The sphere's plasmon needs ε₁ near −3.5 and a small ε₂.", "From 1.28 eV to 1.60 eV, ε₁ is negative for one polarisation and positive for another, and that is the widest of several such stretches. But to count as hyperbolic it has to be larger in size than ε₂ in both, and no such range is 0.05 eV wide. Within that stretch it comes nearest at 1.43 eV, where ε is 6.7 + 18i across c and −4.9 + 13i along c."]}, "run_times": {"this_property": ["r²SCAN single point with independent-particle optics (5 atoms, 800 k-points, 40 empty bands): 12 min on 4 vCPUs (AMD EPYC)."]}}